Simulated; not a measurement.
{"formula": "CsYZnSe3", "space_group": "Cmcm", "property": "relaxed structure and ground state", "method": {"name": "r²SCAN+D3", "program": "dft", "in_general": "The crystal is relaxed with density functional theory in a plane-wave PAW code, using r²SCAN+D3, with spin. That is r²SCAN, a meta-GGA functional, with the D3(BJ) correction for dispersion forces. DFT starts from a learned potential's guess (PET-MAD or PET-OMat) where that lies near the starting structure, and from the starting structure too where the guess goes far. A few collinear magnetic orders are tried wherever a moment survives, and the relaxation keeps the starting symmetry unless such an order lowers it. All this is at 0 K, for perfectly ordered crystals, without zero-point energy, spin–orbit coupling or a Hubbard U. D3 adds an attraction between pairs of atoms, whose strength goes by their elements and their numbers of neighbours. It is used with Becke–Johnson damping and without its three-body term. D4 has one, but its pair terms differ too, since they depend on charges and have other fitted numbers. In the binding between layers, chains or molecules, that difference outweighed the triples in about half of 38 crystals that we compared. For some elements the pairs' strength can change abruptly with the number of neighbours, which put steps of up to 75 meV per atom in the energies of their measured crystals as we scaled the cells. Such steps turned up with Cr, Mn, Fe, Co, Ni, Ge, Mo, Tc, Ru, Pd, In, Sn, W, Re, Tl and Pb, though seldom with some of them."}, "structure": {"cell": {"a": 4.128, "b": 15.83, "c": 10.908}, "sites": [["Cs", "4c", 0, 0.2588, 0.25], ["Y", "4a", 0, 0, 0], ["Zn", "4c", 0, 0.5405, 0.25], ["Se", "4c", 0, 0.9459, 0.25], ["Se", "8f", 0, 0.3812, 0.5589]], "relaxed_in": "r²SCAN+D3", "starting_structure": "a measured one from the Crystallography Open Database", "before_relaxation": {"space_group": "Cmcm", "cell": {"a": 4.141, "b": 15.814, "c": 10.928}, "sites": [["Cs", "4c", 0, 0.259, 0.25], ["Y", "4a", 0, 0, 0], ["Zn", "4c", 0, 0.5406, 0.25], ["Se", "4c", 0, 0.9456, 0.25], ["Se", "8f", 0, 0.3813, 0.5578]]}}, "values": {"volume_Å3_per_atom": 29.7, "density_g_per_cm3": 4.88, "formation_energy_eV_per_atom": -1.667, "band_gap_eV": 2.59, "least_direct_gap_eV": 2.64, "magnetic_order": "none"}, "measured": ["Measured at 153 K: a = 4.141 Å, b = 15.814 Å and c = 10.928 Å (Mitchell et al., Inorganic Chemistry, 2002; COD 4317677). The relaxed volume is 0.4% smaller. In the measured cell, the relaxed fractional coordinates put every atom within 0.02 Å of its measured place."], "notes_on_the_results": {"notes": ["Relaxed CsYZnSe₃: space group Cmcm, 12 atoms in the primitive cell, 29.70 Å³ per atom, 4.88 g/cm³", "Neighbours: Cs has 8 Se (2 at 3.61, 4 at 3.68 and 2 at 3.89 Å). Y has 6 Se at 2.86 Å [YSe₆ octahedron]. Zn has 4 Se (2 at 2.42 and 2 at 2.55 Å) [ZnSe₄ tetrahedron, angles 107 to 119°]. Se1 has 2 Zn at 2.55 Å (108° apart), 2 Y at 2.86 Å and 2 Cs at 3.61 Å. Se2 has 1 Zn at 2.42 Å, 2 Y at 2.86 Å and 3 Cs (2 at 3.68 and 1 at 3.89 Å). The shortest Y–Zn distance is 3.48 Å.", "Formation energy: −1.667 eV per atom, from bcc Cs (space group Im-3m), hcp Y (space group P6_3/mmc, ferromagnetic in r²SCAN+D3, unlike the real metal; the moments lower it by about 40 meV per atom), hcp Zn (space group P6_3/mmc) and trigonal Se (space group P3_121).", "Magnetism: no moments survive from a start with parallel spins.", "Band gap (r²SCAN+D3): 2.59 eV, indirect, from Γ to the zone-boundary point k = (0, 1, 0). The least direct gap is 2.64 eV, at Γ. Here k is in the reciprocal axes of the conventional cell."]}, "run_times": {"this_calculation": ["r²SCAN+D3 single point, 2 runs (12 atoms): 14 s (120 k-points) and 51 s (48 k-points, spin-polarised) on 4 vCPUs (Intel Xeon).", "r²SCAN+D3 relaxation (12 atoms, 48 k-points, 6 steps): 23 s on 4 vCPUs (Intel Xeon).", "r²SCAN+D3 single point with band energies (12 atoms, 48 k-points, bands at 49 k-points): 7 s on 16 vCPUs (AMD EPYC).", "r²SCAN+D3 single point with band energies (12 atoms, 48 k-points, bands at 8 k-points): 9 s on 4 vCPUs (AMD EPYC).", "s-dftd3, D3 dispersion energies at several volumes (12 atoms): 1 s on 4 vCPUs (AMD EPYC).", "Together these used 8.4 vCPU-minutes."]}}